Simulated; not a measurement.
{"formula": "C4H18Cl2CuN10O2", "space_group": "P-1", "property": "orbital make-up of the electronic states", "method": {"name": "r²SCAN+rVV10, with Löwdin's projections of the states", "program": "our DFT code", "known_error": "In our tests on 61 crystals, our DFT code and VASP agreed within 0.05 eV on a centre and 1 point on a share nine times in ten, but another choice of orbitals often changes a share by 10 to 60% of itself, and typically moves a centre by 0.1 eV, or by 0.3 for an early metal's d and 0.7 for a metal's p."}, "notes": ["Our DFT code projects the states on free atoms' orbitals, made orthogonal by Löwdin's method, and our own script averages over energy, so counts and shares are approximate.", "A shell's centre is the mean energy of the middle 80% of its filled states, over all its element's atoms, and its marks are the means around their 10% and 90% points. Its count includes its share of the bonds, so a formally empty shell has one too.", "Energies are from the valence-band top, and states are counted down to −12 eV. A shell may have gaps between its marks, so its centre is a mean and needn't be a level. Weight in a distant band can pull a mark far out, and the centre too.", "The shares of the highest filled and the lowest empty state are means over any states that are degenerate with them. Those within 0.3 eV can differ, since a flatter band nearby can outweigh that state.", "The rest of the states lies in shells that aren't named, such as most elements' outer s, or in no orbital, as between the atoms. Most metals' empty p shells aren't projected on, so their neighbours' counts and shares take in part of that weight.", "The remaining notes are on the crystal's structure and ground state.", "Without a U, the gap in r²SCAN+rVV10 of a compound with moments on an open d shell can be several times too narrow.", "r²SCAN+rVV10 can choose the wrong magnetic order, or give one to a crystal that really has none."], "caution": "Some of these results are doubtful; see the notes after them.", "structure": {"cell": {"a": 6.454, "b": 9.39, "c": 12.528, "alpha": 101.97, "beta": 106.5, "gamma": 105.25}, "sites": [["Cu", "2i", 0.2033, 0.431, 0.4394], ["C", "2i", 0.0437, 0.4702, 0.2073], ["C", "2i", 0.0109, 0.2034, 0.2053], ["C", "2i", 0.3938, 0.6562, 0.6741], ["C", "2i", 0.3099, 0.3835, 0.6703], ["O", "2i", 0.2072, -0.0199, 0.6086], ["O", "2i", 0.3165, 0.8652, 0.0754], ["N", "2i", 0.0323, 0.6864, 0.8455], ["N", "2i", 0.051, 0.9371, 0.871], ["N", "2i", 0.0032, 0.4473, 0.8673], ["N", "2i", 0.1561, 0.5333, 0.3191], ["N", "2i", 0.1052, 0.2353, 0.3182], ["N", "2i", 0.3218, 0.6286, 0.5611], ["N", "2i", 0.217, 0.3247, 0.557], ["N", "2i", 0.397, 0.5409, 0.7245], ["N", "2i", 0.3329, 0.2984, 0.7436], ["N", "2i", 0.4664, 0.7998, 0.751], ["H", "2i", -0.0246, 0.3339, 0.8303], ["H", "2i", 0.0399, 1.0278, 0.8412], ["H", "2i", 0.1104, 0.7262, 0.9348], ["H", "2i", 0.1989, 0.6507, 0.3418], ["H", "2i", 0.1477, 0.9594, 0.9558], ["H", "2i", 0.1379, 0.1428, 0.3406], ["H", "2i", 0.1369, 0.499, 0.9443], ["H", "2i", 0.1441, 0.2072, 0.5312], ["H", "2i", 0.3249, 0.7265, 0.5381], ["H", "2i", 0.2016, -0.0919, 0.6539], ["H", "2i", 0.3087, 0.8628, 0.1517], ["H", "2i", 0.4431, 0.8302, 0.0678], ["H", "2i", 0.265, 0.181, 0.7077], ["H", "2i", 0.3632, 0.009, 0.6076], ["H", "2i", 0.5471, 0.8894, 0.7266], ["H", "2i", 0.4747, 0.5774, 0.814], ["H", "2i", 0.3708, 0.3436, 0.8305], ["H", "2i", 0.4626, 0.1895, 0.1628], ["Cl", "2i", 0.2523, 0.9125, 0.3225], ["Cl", "2i", 0.3617, 0.2957, 1.0059]], "relaxed_in": "r²SCAN+rVV10", "starting_structure": "a measured one from the Crystallography Open Database"}, "values": {"filled_shells": {"Cu 3d": {"electrons_per_atom": 9.3, "centre_eV": -2.56, "lower_mark_eV": -4.9, "upper_mark_eV": -1.0}, "C 2p": {"electrons_per_atom": 1.7, "centre_eV": -7.15, "lower_mark_eV": -9.8, "upper_mark_eV": -4.7}, "O 2p": {"electrons_per_atom": 5.0, "centre_eV": -5.05, "lower_mark_eV": -8.7, "upper_mark_eV": -2.7}, "N 2p": {"electrons_per_atom": 3.9, "centre_eV": -5.63, "lower_mark_eV": -9.9, "upper_mark_eV": -1.5}, "H 1s": {"electrons_per_atom": 0.4, "centre_eV": -8.29, "lower_mark_eV": -10.4, "upper_mark_eV": -5.5}, "Cl 3p": {"electrons_per_atom": 5.7, "centre_eV": -2.1, "lower_mark_eV": -2.7, "upper_mark_eV": -1.8}}, "shares_within_0.3_eV_of_the_valence_band_top_percent": {"N 2p": 44, "Cu 3d": 36, "H 1s": 2, "Cl 3p": 1, "C 2p": 1, "the rest": 17}, "shares_within_0.3_eV_of_the_conduction_band_bottom_percent": {"Cu 3d": 56, "N 2p": 26, "H 1s": 1, "C 2p": 1, "the rest": 15}, "shares_of_the_highest_filled_state_percent": {"N 2p": 44, "Cu 3d": 36, "Cl 3p": 2, "H 1s": 1, "C 2p": 1, "the rest": 16}, "shares_of_the_lowest_empty_state_percent": {"Cu 3d": 56, "N 2p": 26, "H 1s": 1, "C 2p": 1, "the rest": 15}}, "ground_state": {"method": "r²SCAN+rVV10", "program": "our DFT code", "energy_above_hull_meV_per_atom": 53, "magnetic_order": "antiferromagnetic", "kind_of_order_is_decided_in_this_method": false}, "notes_on_the_results": {"notes": ["What a shell has below the lowest energy that is counted, as in the 2s bands of N, O and F, is left out, so its count can be short. That limit may run through a band here, so the marks and centres of H 1s may depend on it.", "The remaining notes are on the crystal's structure and ground state.", "The crystal's relaxation moved far from the starting structure.", "Its volume ends 7% smaller than in the measured structure from which it began. The calculation leaves out thermal and zero-point expansion.", "The magnetic order is undecided, since the lowest states are too close to rank with confidence."]}, "run_times": {"this_property": ["Our DFT code, r²SCAN+rVV10 single point with density of states (74 atoms, 36 k-points, 315-point k-mesh for the density of states, spin-polarised): 15 min on 16 vCPUs (Intel Xeon)."]}}